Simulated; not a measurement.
{"formula": "Li2Ta4O11", "space_group": "R-3c", "property": "surface energy and band edges", "of": {"face": "(0 1 -1 2)", "terminations": ["half a plane of Li, with O at 0.20 Å beneath it as cut", "half a plane of Li, with O at 0.28 Å beneath it as cut"]}, "method": {"name": "r²SCAN on a slab, with HSE06 for the band edges that are marked so", "program": "dft", "known_error": "In our tests on ten faces, ionisation energies were on average 0.4 eV off in HSE06 and 0.8 in r²SCAN, and up to 1.1 and 1.7 too low (MgO), and seven faces' affinities 0.3 and 0.4 eV off on average, and up to 0.9 and 1.2; the surface energy is untested."}, "notes": ["The band edges are the crystal's own, and leave out the face's states in the gap, which either side may hold.", "The cut leaves half of one plane on each side, and a face that ends in a whole plane can have very different values.", "The cut breaks 10.1 Ta–O (1.97 to 2.03 Å) and 5.1 Li–O (1.99 to 2.16 Å) bonds per nm², for the two new faces together.", "The slab's two sides differ, so its energy and stress are their means, and any pair of numbers is in the order of the terminations.", "The slab is bare and stoichiometric. A learned potential (PET-OMat) chose its cut and starting positions, from which r²SCAN relaxed it, with its middle held. A reconstruction may have been missed.", "The remaining notes are on the crystal's structure and ground state.", "In a wide-gap oxide of Ti, V, Nb, Ta, Mo or W, the gap in r²SCAN is typically 0 to 15% below the measured edge of absorption, by our tests.", "With spin–orbit coupling a gap in r²SCAN is usually too narrow, so it needn't be nearer the real one than the gap without."], "caution": "Some of these results are doubtful; see the notes after them.", "structure": {"cell": {"a": 6.219, "c": 36.579}, "sites": [["Li", "12c", 0, 0, 0.1476], ["Ta", "6b", 0, 0, 0], ["Ta", "18e", 0.3586, 0, 0.25], ["O", "12c", 0, 0, 0.0933], ["O", "18e", 0.756, 0, 0.25], ["O", "36f", 0.0575, 0.2872, 0.531]], "relaxed_in": "r²SCAN", "starting_structure": "a calculated one from the Materials Project", "slab": {"atoms": 102, "thickness_A": 15.5, "surface_cell": {"a": 6.22, "b": 12.71, "gamma": 90.0}}}, "values": {"mean_surface_energy_J_per_m2": 1.0, "ionisation_energy_eV": [8.61, 8.37], "electron_affinity_eV": [4.64, 4.41], "ionisation_energy_hse06_eV": [9.42, 9.18], "electron_affinity_hse06_eV": [4.4, 4.17], "filled_surface_states_above_valence_top_eV": 0.39, "mean_tensile_surface_stress_averaged_over_directions_N_per_m": 1.1, "outer_atoms_move_out_from_slab_middle_A": [{"Li": -0.27}, {"Li": -0.6}]}, "ground_state": {"method": "r²SCAN", "program": "dft", "energy_above_hull_meV_per_atom": 31, "magnetic_order": "none"}, "notes_on_the_results": {"notes": ["Relaxing forms new Li–O bonds of 1.95 Å in place of severed ones.", "It moves O atoms by up to 2.0 Å, so the values are of a face that has rearranged, and may no longer end as it was cut.", "The surface stress isn't converged with thickness: a thinner slab gives 0.6 N/m.", "The values leave out spin–orbit coupling, which takes the crystal's gap from 3.97 to 3.85 eV, and can move both band edges."]}, "run_times": {"this_property": ["The learned potential PET-OMat, first guess at the structure, which DFT may not use (34 atoms): 10 s on 4 vCPUs (AMD EPYC).", "The learned potential PET-OMat, screening and relaxations of candidate slabs, 5 runs: from 2.3 min (at most 128 atoms, 1 face) to 10 min (at most 200 atoms, 5 faces) on 16 vCPUs (AMD EPYC), summing to 31 min.", "r²SCAN relaxation in a fixed cell, 4 runs (6 k-points, cell with vacuum): from 47 s (68 atoms, 8 steps) to 4.7 min (170 atoms, 13 steps) on 16 vCPUs (AMD EPYC), summing to 8.1 min.", "r²SCAN single point, 19 runs: from 12 s (68 atoms, 2 k-points, cell with vacuum) to 9.8 min (136 atoms, 54 k-points, cell with vacuum) on 16 vCPUs (AMD EPYC), summing to 38 min.", "r²SCAN single point, 3 runs (34 atoms): from 26 s (40 k-points) to 32 s (48 k-points) on 4 vCPUs (AMD EPYC), summing to 85 s.", "r²SCAN single point with band energies, 2 runs (8 k-points, cell with vacuum): 2.2 min (102 atoms, bands at 17 k-points) and 3.5 min (170 atoms, bands at 14 k-points) on 16 vCPUs (AMD EPYC).", "r²SCAN single point with band energies, 2 runs (34 atoms, bands at 1 k-point): 9 s (16 k-points) and 12 s (25 k-points) on 4 vCPUs (AMD EPYC).", "HSE06 single point (34 atoms, 16 k-points): 19 s on 16 vCPUs (AMD EPYC).", "HSE06 single point, 2 runs (2 k-points, cell with vacuum): 46 s (68 atoms) and 80 s (102 atoms) on 16 vCPUs (AMD EPYC).", "Together these used 23 vCPU-hours.", "These runs were for 6 cuts of its faces together."]}}